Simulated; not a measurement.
{"formula": "Rb2LiMnH6", "space_group": "P-3m1", "property": "magnetic ground state among collinear orders", "method": {"name": "r²SCAN", "program": "dft", "known_error": "On insulators without a U in our tests, it told rightly whether a magnet has a net moment or is an antiferromagnet in 124 of 135, missed measured ordered moments by 0.4 μB on average, and gave an order to 9 of 22 that really have none. Its competing phases and elements may have used any of our builds. Put on one zero, their energies agreed within 0.13 meV per atom in nine of ten, but about one magnetic run in fifty ended in another state."}, "notes": ["The moments are spins alone, and a site's is that within a sphere whose radius is about 0.4 of its atom's shortest bond."], "caution": "Some of these results are doubtful; see the notes after them.", "structure": {"cell": {"a": 5.906, "c": 4.868}, "sites": [["Rb", "2d", "1/3", "2/3", 0.2514], ["Li", "1a", 0, 0, 0], ["Mn", "1b", 0, 0, 0.5], ["H", "6i", 0.1313, 0.8687, 0.7036]], "relaxed_in": "r²SCAN", "starting_structure": "a calculated one, made by putting other elements into a structure from the Materials Project or the Crystallography Open Database and relaxing it with the learned potential PET-OMat"}, "values": {"magnetic_order": "ferromagnetic", "kind_of_order_is_decided_in_this_method": false, "net_moment_μB_per_formula_unit": 2.0, "magnetisation_T": 0.16, "site_moments_μB": {"Mn": 1.58}, "list_of_orders": [{"order": "spins opposed in none of the Mn–Mn pairs at 4.87 Å and 2/3 at 5.91 Å", "energy_meV_per_magnetic_atom": -0.2}, {"order": "parallel spins", "energy_meV_per_magnetic_atom": 0}, {"order": "spins opposed in all of the Mn–Mn pairs at 4.87 Å and 2/3 at 5.91 Å", "energy_meV_per_magnetic_atom": 0.2}, {"order": "spins opposed in all of the Mn–Mn pairs at 4.87 Å and none at 5.91 Å", "energy_meV_per_magnetic_atom": 0.2}]}, "ground_state": {"method": "r²SCAN", "program": "dft", "energy_above_hull_meV_per_atom": 0}, "notes_on_the_results": {"notes": ["By their coarse meshes of k-points, the list's energies can be several meV off.", "The lowest orders that were compared lie within 1 meV per magnetic atom of each other, so in this method the crystal would order only below about 10 K, if at all, unless other pairs of spins couple more strongly.", "The magnetic order is undecided, since the lowest states are too close to rank with confidence. One of them has opposed spins and no net moment, and the values are for another.", "No state is clearly lower than this one, of those found from five collinear starts. The list's distances and energies, per Mn, are from rougher runs with fewer k-points, on the structure relaxed from parallel spins. With the full k-points, and relaxed only where that promised a gain, the best other state lies 0.2 meV per Mn lower. That is so slight that parallel spins are shown by convention. The gap depends on the order: in r²SCAN and on the same k-points, another state, with opposed spins and no net moment, has a gap that is 0.05 eV wider. In the rougher runs, an opposed order at +0.2 meV per Mn has a gap in r²SCAN that is 0.15 eV wider than parallel spins'. The list leaves out the state without moments, which lies at +1865.", "Without a U, the gap in r²SCAN of a compound with moments on an open d shell can be several times too narrow."]}}